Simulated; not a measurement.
{"formula": "CuSbS2", "space_group": "Pnma", "property": "point defect", "of": {"defect": "N on S's site", "site": ["S", "4c", 0.1216, 0.25, 0.3224]}, "method": {"name": "r²SCAN+rVV10 supercell at one k-point, searched from several starting structures in PBEsol, corrected for its size, and set against HSE06's band edges", "program": "VASP 6.6.1, with our DFT code for the band edges and the permittivity, and pydefect 0.10.1 for the correction", "known_error": "Twenty-four acceptors' levels were 0.26 eV from measured ones on average, and mostly too deep; formation energies were 0.5 eV off for Schottky and Frenkel pairs, nearly all in halides, and a like calculation of neutral oxygen vacancies was 0.8 eV off."}, "notes": ["Charges from +1 to −1 were calculated, in a supercell of 64 atoms whose images lie 9.7 Å apart. There, at one mean-value k-point, away from Γ, VASP relaxed seven defect structures with PBEsol, and then, with r²SCAN+rVV10, the best at each charge that the defect held. A relaxation stops, often at its first step in the second functional, once it is predicted to gain under 4 meV more in the first or 8 meV in the second, and that gain is counted. One that runs out of steps may have up to 50 meV left. The size correction (after Kumagai and Oba) uses a static permittivity of 15 to 38 by axis. Of two sites it is on the one that is lowest at a charge of −1, by 0.32 eV in PBEsol. Its other charges were started only there, and on another site its levels may differ.", "N₂ is taken as no richer than at 1000 K and 1 bar, and all else is at 0 K.", "The remaining notes are on the crystal's structure and ground state.", "r²SCAN+rVV10 puts Cu's and Ag's filled d levels too high, so such a compound's gap is typically 0.6 to 1.1 eV too narrow, and can close."], "caution": "Some of these results are doubtful; see the notes after them.", "structure": {"cell": {"a": 6.045, "b": 3.772, "c": 14.41}, "sites": [["Cu", "4c", 0.2458, 0.25, 0.1736], ["Sb", "4c", 0.2738, 0.25, 0.9364], ["S", "4c", 0.1216, 0.25, 0.3224], ["S", "4c", 0.378, 0.25, 0.5986]], "relaxed_in": "r²SCAN+rVV10", "starting_structure": "a measured one from the Crystallography Open Database"}, "values": {"host_band_gap_eV": 1.62, "stable_charges": [0, -1], "further_charges_may_be_stable": true, "transition_levels": [{"charges": "0/-1", "above_valence_band_eV": null, "below_conduction_band_eV": null}], "formation_energy_with_fermi_level_at_valence_band_top_eV": {"+1": 3.06, "0": null, "-1": 2.97}, "formation_energy_with_fermi_level_in_mid_gap_eV": 2.16, "growth_for_these_energies": {"favours_the_defect": "most", "chemical_potentials_from_elements_at_0_K_eV": {"N": -1.03, "S": -0.53}, "in_equilibrium_with": ["N₂ gas at 1000 K and 1 bar", "elemental Sb", "solid Cu₉Sb₄S₁₂ (structure by analogy)"]}, "unpaired_electrons": {"0": 1, "-1": 0}}, "ground_state": {"method": "r²SCAN+rVV10", "program": "our DFT code", "energy_above_hull_meV_per_atom": 2, "magnetic_order": "none"}, "notes_on_the_results": {"notes": ["Aligned by the mean electrostatic potential, HSE06's valence-band top lies 0.55 eV below r²SCAN+rVV10's, and its conduction-band bottom 0.08 eV above r²SCAN+rVV10's, whose gap is 0.99 eV with the supercell's settings. These values leave out spin–orbit coupling, which hardly changes the ground state's gap. Unless it is said below, a deep level stays put while those edges move, so its depth changes by that edge's shift.", "It isn't clear whether one of its orbitals shifts with a band edge from r²SCAN to HSE06, which leaves its acceptor level (between 0.17 and 0.58 eV above the valence-band top) unsettled.", "At a charge of −1, it has 2 Cu at 1.97 to 2.04 Å and 2 Sb at 2.11 Å, where S had 2 Cu at 2.27 Å and 2 Sb at 2.58 Å. At a charge of 0, with one unpaired electron and 32% of the atoms' spin on two Cu and one N, it has 2 Cu at 1.97 to 2.01 Å and 2 Sb at 2.13 Å, where S had 2 Cu at 2.27 Å and 2 Sb at 2.58 Å.", "These energies put the crystal 2 meV per atom above its competing phases of other formulas, which is within the functional's error, so it is taken as level with them, which narrows the chemical potentials' range or fixes them.", "At a charge of 0 the defect can capture an electron from the conduction-band bottom, which frees 1.04 eV. Its luminescence isn't settled, since its level (0/−1) turns on whether one of its orbitals moves with a band edge, which is in doubt, so these numbers are only for information. The atoms then move, by 1.6 amu^½ Å in mass-weighted distance, and give 0.11 eV to phonons, so the emission peaks at 0.93 eV. Of that relaxation, 0.06 eV is the correction for the cell's size, mostly for the ions' polarisation beyond it. The motion and its forces are only those within the cell. They relax too little within the cell for the phonons' energy to be told from noise, but by a classical estimate the band is 0.18 eV wide at half its height at 300 K. As it came, that energy is 31 meV, for a Huang–Rhys factor of 3.7, which is only for information. The two states' parabolas cross 1.9 eV up, which is the classical barrier to capture without light. Any error in HSE06's gap passes into these energies.", "These numbers aren't settled, and are only for information. With the Fermi level at the valence-band top, the formation energy came out at 2.39 eV at a charge of 0. Counted from the valence-band top, the runs put the level (0/−1) at 0.58 eV.", "At a charge of +1, where it isn't stable, the last carriers may be the band's own, which only so small a cell holds near the defect. Only the nearest neighbours are listed, so longer bonds may be left out.", "The remaining notes are on the crystal's structure and ground state.", "Learned potentials relaxed some other structures of this formula and put them higher, and DFT didn't calculate them, so one may still be lower."]}, "run_times": {"this_property": ["Our DFT code, r²SCAN single point, 2 runs (16 atoms): 13 s (30 k-points) and 25 s (120 k-points) on 4 vCPUs (Intel Xeon).", "Our DFT code, r²SCAN single point with band energies (16 atoms, 30 k-points, bands at 56 k-points): 8 s on 16 vCPUs (AMD EPYC).", "Our DFT code, r²SCAN single point with band energies, 5 runs (16 atoms): from 12 s (30 k-points, bands at 15 k-points) to 23 s (30 k-points, bands at 29 k-points) on 4 vCPUs, summing to 89 s.", "Our DFT code, HSE06 single point with band energies (16 atoms, 64 k-points, bands at 4 k-points): 4.4 min on 16 vCPUs (AMD EPYC).", "Our DFT code, r²SCAN DFPT Γ-point phonons, permittivity and Born charges with their ground state (16 atoms, 80 k-points, further k-points of its own for the field's response): 1.9 min on 16 vCPUs (AMD EPYC).", "pydefect, finite-size charge corrections, 12 runs: 2 to 5 s each on 4 vCPUs (AMD EPYC), summing to 38 s.", "Its runs, timed or not, include those on the perfect crystal, and any on an element, but not those behind its hull of competing phases."]}}